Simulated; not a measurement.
{"formula": "Ba3ZnNb2O9", "space_group": "P-3m1", "property": "electronic permittivity and Born charges", "method": {"name": "HSE06 perturbation theory, with the ions held, on the structure from r²SCAN", "program": "dft", "known_error": "In our tests of HSE06 on 19 crystals without moments, the electronic permittivity was typically 2% from the measured one, and at worst 35% too low."}, "notes": ["The indices and the reflectance, at normal incidence, hold well below the gap and above the vibrations, and the polarisability is by Clausius and Mossotti's relation. A single permittivity is a mean over directions, and the single index and the reflectance follow from the mean electronic permittivity. The principal indices are listed lowest first, and the birefringence is their spread.", "Tensors have x along a and y in the plane of a and b, and a Born tensor is that of the atom at its site's listed position, with a row for each direction of the field. An element's sites are numbered in the structure's order.", "The structure's stability wasn't tested in HSE06.", "The remaining notes are on the crystal's structure and ground state.", "In a wide-gap oxide of Ti, V, Nb, Ta, Mo or W, the gap in r²SCAN is typically 0 to 15% below the measured edge of absorption, by our tests."], "structure": {"cell": {"a": 5.789, "c": 7.11}, "sites": [["Ba", "1a", 0, 0, 0], ["Ba", "2d", "1/3", "2/3", 0.3352], ["Zn", "1b", 0, 0, 0.5], ["Nb", "2d", "1/3", "2/3", 0.8227], ["O", "3e", 0.5, 0, 0], ["O", "6i", 0.1722, 0.8278, 0.6757]], "relaxed_in": "r²SCAN", "starting_structure": "a calculated one from the Materials Project"}, "values": {"electronic_permittivity": 4.45, "refractive_index": 2.11, "principal_refractive_indices": [2.094, 2.117, 2.117], "birefringence": 0.022, "reflectance_below_the_gap": 0.127, "electronic_polarisability_Å3_per_formula_unit": 26.3, "electronic_permittivity_tensor": [[4.48, 0, 0], [0, 4.48, 0], [0, 0, 4.39]], "born_charges_e": [{"site": "Ba1", "mean": 2.75, "tensor": [[3.02, 0, 0], [0, 3.02, 0], [0, 0, 2.2]]}, {"site": "Ba2", "mean": 2.79, "tensor": [[2.66, 0, 0], [0, 2.66, 0], [0, 0, 3.05]]}, {"site": "Zn", "mean": 3.16, "tensor": [[3.12, 0, 0], [0, 3.12, 0], [0, 0, 3.24]]}, {"site": "Nb", "mean": 6.75, "tensor": [[6.92, 0, 0], [0, 6.92, 0], [0, 0, 6.41]]}, {"site": "O1", "mean": -3.01, "tensor": [[-1.88, 0, 0], [0, -4.21, -1.73], [0, -1.48, -2.93]]}, {"site": "O2", "mean": -2.66, "tensor": [[-3.06, 0.63, -0.8], [0.63, -2.33, 0.46], [-0.84, 0.48, -2.6]]}]}, "ground_state": {"method": "r²SCAN", "program": "dft", "energy_above_hull_meV_per_atom": 0, "magnetic_order": "none"}, "run_times": {"this_property": ["HSE06 single point (15 atoms, 18 k-points): 11 s on 16 vCPUs (AMD EPYC).", "HSE06 DFPT permittivity and Born charges with their ground state (15 atoms, 18 k-points, 144-point k-mesh for the field's response in a reduced basis, 2×2×2 k-mesh for the exact exchange in that response): 18 min on 16 vCPUs (AMD EPYC).", "Together these used 4.8 vCPU-hours."]}}